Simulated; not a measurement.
{"formula": "Li4Ca3Mn2N6", "space_group": "C2/m", "property": "orbital make-up of the electronic states", "method": {"name": "r²SCAN, with Löwdin's projections of the states", "program": "our DFT code", "known_error": "In our tests on 61 crystals, our DFT code and VASP agreed within 0.05 eV on a centre and 1 point on a share nine times in ten, but another choice of orbitals often changes a share by 10 to 60% of itself, and typically moves a centre by 0.1 eV, or by 0.3 for an early metal's d and 0.7 for a metal's p."}, "notes": ["Our DFT code projects the states on free atoms' orbitals, made orthogonal by Löwdin's method, and our own script averages over energy, so counts and shares are approximate.", "A shell's centre is the mean energy of the middle 80% of its filled states, over all its element's atoms, and its marks are the means around their 10% and 90% points. Its count includes its share of the bonds, so a formally empty shell has one too.", "What a shell has below the lowest energy that is counted, as in the 2s bands of N, O and F, is left out, so its count can be short.", "Energies are from the valence-band top, and states are counted down to −12 eV. A shell may have gaps between its marks, so its centre is a mean and needn't be a level. Weight in a distant band can pull a mark far out, and the centre too.", "The shares of the highest filled and the lowest empty state are means over any states that are degenerate with them. Those within 0.3 eV can differ, since a flatter band nearby can outweigh that state.", "The rest of the states lies in shells that aren't named, such as most elements' outer s, or in no orbital, as between the atoms. Most metals' empty p shells aren't projected on, so their neighbours' counts and shares take in part of that weight.", "The empty d shell of Ca is projected on for the shares, and not for the counts.", "The d shell of Ca is wide enough to take in part of the neighbours' states, so its weight in the filled states can be too high.", "The remaining notes are on the crystal's structure and ground state.", "r²SCAN can choose the wrong magnetic order, or give one to a crystal that really has none."], "caution": "The crystal's structure or ground state is in some doubt; see the notes after the results.", "structure": {"cell": {"a": 5.855, "b": 9.729, "c": 5.982, "beta": 90.3}, "sites": [["Li", "8j", 0.1369, 0.3295, 0.872], ["Ca", "2a", 0, 0, 0], ["Ca", "4h", 0, 0.1782, 0.5], ["Mn", "4i", 0.3835, 0, 0.6626], ["N", "4i", 0.2884, 0, 0.3567], ["N", "8j", 0.2155, 0.3473, 0.2082]], "relaxed_in": "r²SCAN", "starting_structure": "a calculated one from the Open Quantum Materials Database"}, "values": {"filled_shells": {"Mn 3d": {"electrons_per_atom": 5.3, "centre_eV": -3.41, "lower_mark_eV": -5.4, "upper_mark_eV": -0.4}, "N 2p": {"electrons_per_atom": 4.5, "centre_eV": -3.68, "lower_mark_eV": -5.2, "upper_mark_eV": -1.7}}, "shares_within_0.3_eV_of_the_valence_band_top_percent": {"Mn 3d": 54, "N 2p": 35, "Ca 3d": 8, "the rest": 4}, "shares_within_0.3_eV_of_the_conduction_band_bottom_percent": {"Mn 3d": 44, "N 2p": 32, "Ca 3d": 13, "the rest": 11}, "shares_of_the_highest_filled_state_percent": {"Mn 3d": 47, "N 2p": 42, "Ca 3d": 7, "the rest": 4}, "shares_of_the_lowest_empty_state_percent": {"Mn 3d": 46, "N 2p": 26, "Ca 3d": 14, "the rest": 14}}, "ground_state": {"method": "r²SCAN", "program": "our DFT code", "energy_above_hull_meV_per_atom": 35, "magnetic_order": "antiferromagnetic"}, "notes_on_the_results": {"notes": ["The remaining notes are on the crystal's structure and ground state.", "Without a U, the gap in r²SCAN of a compound with moments on an open d shell can be several times too narrow."]}, "run_times": {"this_property": ["Our DFT code, r²SCAN single point with density of states, 2 runs (30 atoms, 96 k-points, 704-point k-mesh for the density of states, spin-polarised): 6.4 to 6.8 min each on 16 vCPUs (Intel Xeon).", "Of these, the runs added for the analysis of the shells (methods run: r²SCAN) used 1.7 vCPU-hours.", "Of these, the runs added for the analysis of the band edges (methods run: r²SCAN) used 1.8 vCPU-hours.", "A calculation may also rest on runs that weren't added for it."]}}